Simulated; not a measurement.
{"formula": "Ti2CrMn5B2", "space_group": "P4/mbm", "property": "magnetic ground state among collinear orders", "method": {"name": "r²SCAN", "program": "dft", "known_error": "On metals of V to Ni other than oxides and halides in our tests, it told rightly whether a magnet has a net moment or is an antiferromagnet in 82 of 96, made strong magnets' net moments 14% too large on average, and gave moments to 13 of 22 that have no magnetic order. Its competing phases and elements may have used any of our builds. Put on one zero, their energies agreed within 0.13 meV per atom in nine of ten, but about one magnetic run in fifty ended in another state."}, "notes": ["The moments are spins alone, and a site's is that within a sphere whose radius is about 0.4 of its atom's shortest bond.", "A label such as Mn1 counts that element's sites, in the structure's order.", "Moments that are too large can reverse the polarisation's sign, as they do in iron.", "r²SCAN puts the magnetic metals Cr, Fe and Co too low in energy beside many of their compounds, so one that has been made can seem unstable, most of all where that element is among its competing phases.", "In our tests r²SCAN made most magnetic metals' net moments too large, a few by over half. A weak moment can be several times too large, and even a large one may not be real."], "caution": "Some of these results are doubtful; see the notes after them.", "structure": {"cell": {"a": 8.684, "c": 3.005}, "sites": [["Ti", "4g", 0.1681, 0.6681, 0], ["Cr", "2a", 0, 0, 0], ["Mn", "2c", 0, 0.5, 0.5], ["Mn", "8j", 0.0692, 0.2134, 0.5], ["B", "4g", 0.3772, 0.8772, 0]], "relaxed_in": "r²SCAN", "starting_structure": "a calculated one from the Alexandria database"}, "values": {"magnetic_order": "ferrimagnetic", "kind_of_order_is_decided_in_this_method": true, "net_moment_μB_per_formula_unit": 6.21, "magnetisation_T": 0.64, "site_moments_μB": {"Ti": -0.59, "Cr": -2.06, "Mn1": 0.56, "Mn2": 2.3, "B": -0.18}, "spin_polarisation_at_fermi_level_percent": -40, "list_of_orders": [{"order": "the ground state's order (spins opposed in all of the Cr–Mn2 pairs at 2.46 Å, none of the Mn1–Mn2 pairs at 2.56 Å and none of the Mn2–Mn2 pairs at 2.67 Å)", "energy_meV_per_magnetic_atom": 0}, {"order": "spins opposed in all of the Cr–Mn2 pairs at 2.46 Å and all of the Mn2–Mn2 pairs at 2.67 Å (2.4 μB on only 4/5 of the Mn)", "energy_meV_per_magnetic_atom": 60}, {"order": "spins opposed in 3/4 of the Cr–Mn2 pairs at 2.46 Å, 1/4 of the Mn1–Mn2 pairs at 2.56 Å and half of the Mn2–Mn2 pairs at 2.67 Å (0.8 to 2.0 μB on Cr)", "energy_meV_per_magnetic_atom": 95}]}, "ground_state": {"method": "r²SCAN", "program": "dft", "energy_above_hull_meV_per_atom": 72}, "notes_on_the_results": {"notes": ["By their coarse meshes of k-points, the list's energies can be several meV off.", "The polarisation is averaged over about 0.1 eV, and is negative since it favours the minority spin.", "Spins are opposed in all of the Cr–Mn2 pairs at 2.46 Å and in none of the Mn1–Mn2 pairs at 2.56 Å.", "This is the lowest state found from 63 collinear starts. The list's distances and energies, per Cr or Mn atom, are from rougher runs with fewer k-points, on the structure relaxed from parallel spins. Some spins of a parallel start turned over by themselves, so there is no relaxed parallel state to compare with. The list leaves out further states, from +111 up."]}}